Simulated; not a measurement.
{"formula": "LiSr3RuO6", "space_group": "R-3c", "property": "magnetocrystalline anisotropy and orbital moments", "method": {"name": "r²SCAN with spin–orbit coupling, in the projected form, by second variation, without the spins' canting", "program": "dft", "known_error": "On insulators with first-row d³ or high-spin d⁵ ions in our tests, it missed the measured anisotropy by up to 0.35 meV per magnetic atom. On eight of those in the DFT code, second variation missed by up to 0.13 meV, which was half of that crystal's measured value, and gave the wrong sign for one with a tiny anisotropy. r²SCAN has no unique form for spins that can tilt. On 60 random magnets with small cells, in the DFT code but with older PAW data and coarser k-meshes, the spin–orbit part in its multicollinear form, which we trust less, differed from the projected form's by a median of 21%, and had the other sign for 6."}, "notes": ["With 4d and 5d ions we have set three insulators against measurements, whose sizes are uncertain by a factor of two or three. For SrRu₂O₆ and NaOsO₃ r²SCAN gave the measured easy axis, but a smaller size, by up to about five times, or fifteen with canting left out. For (NH₄)₂ReF₆, with rubidium standing in for its ammonium, it gave about twice the size that a powder's susceptibility suggests, and the other sign.", "The anisotropy is for 0 K, and includes the dipolar energy. We haven't tested the orbital moments against measurements.", "The remaining notes are on the crystal's structure and ground state.", "r²SCAN can choose the wrong magnetic order, or give one to a crystal that really has none."], "caution": "Some of these results are doubtful; see the notes after them.", "values": {"anisotropy_constant_MJ_per_m3": -0.3, "anisotropy_energy_meV_per_magnetic_atom": -0.28, "easy_plane_at_right_angles_to": "c", "direction_is_clear_of_the_known_error": false, "orbital_moments_μB": {"spins along c": {"Ru": -0.009, "O": 0.004}, "spins along a": {"Ru": -0.012, "O": 0.004}}}, "structure": {"cell": {"a": 9.643, "c": 11.088}, "sites": [["Li", "6a", 0, 0, 0.25], ["Sr", "18e", 0.3587, 0, 0.25], ["Ru", "6b", 0, 0, 0], ["O", "36f", 0.0216, 0.1739, 0.395]], "relaxed_in": "r²SCAN", "starting_structure": "a calculated one from the Materials Project"}, "ground_state": {"method": "r²SCAN", "program": "dft", "energy_above_hull_meV_per_atom": 0, "magnetic_order": "antiferromagnetic"}, "notes_on_the_results": {"notes": ["In the calculated order, spins are opposed in all of the Ru–Ru pairs at 5.54 Å and in all at 5.87 Å. The real crystal's pattern can be another.", "Spin–orbit coupling is added to the collinear state by second variation. In r²SCAN the spin moments within atomic spheres are Ru ±1.57, O ±0.11 μB. Without spin–orbit coupling, and on a rough k-mesh, the gap is about 1.6 eV.", "The spins come out lying in the plane at right angles to c. Along c they cost 0.281 meV per magnetic atom more, so K = −0.302 MJ/m³. In our tests on insulators semilocal functionals have missed by as much as this K, so which direction is easiest is in some doubt.", "In meV per magnetic atom, the energy along a less that along c is made of −0.281 from spin–orbit coupling in second variation and +0.000 from the dipolar fields between the atoms (without a sample's shape). Half the change in each element's spin–orbit energy is Li +0.000, Sr +0.002, Ru −0.279, O −0.005. That splits what two elements cause together equally between them, and would add up to the first part if second order were exact.", "Orbital moments are means over a site's atoms, projected on orthogonalised (Löwdin) atomic orbitals, in second variation, and positive where parallel to the atom's spin.", "The dipolar part is summed over the spin density of the run without spin–orbit coupling. It leaves out each atom's field on itself, taking an atom to be all the points that lie nearest to it. With touching spheres as the atoms, it would be −0.001 meV per magnetic atom, in place of +0.000.", "In its projected form, r²SCAN sees the spin density only along the direction that is being tested, so a tilt of the spins away from that direction has no exchange field. Symmetry lets the spins cant when they lie along some of these directions. The projected form leaves out the energy of that canting, which can exceed the whole anisotropy, and reverse its sign. Second variation in the multicollinear form, which includes canting but can also give an ion a false anisotropy, above all one of spin ½, would make the whole energy along a less that along c −0.279 meV per magnetic atom, in place of −0.281.", "The finest k-mesh has 256 points, with a smearing of 0.05 eV. The directions are compared by their free energies at that smearing. The PAW data and the cutoff, of 594 eV, are the defaults of the DFT code.", "The remaining notes are on the crystal's structure and ground state.", "Without a U, the gap in r²SCAN of a compound with moments on an open d shell can be several times too narrow.", "The ground state leaves out spin–orbit coupling, which is strong on Ru, and can change or remove the moments, and with them the order and any gap."]}, "run_times": {"this_property": ["r²SCAN single point (22 atoms, 32 k-points, spin-polarised): 40 s on 4 vCPUs (Intel Xeon).", "NumPy and SciPy, dipolar sum over the spin density: 44 s on 4 vCPUs (Intel Xeon).", "r²SCAN single point with force-theorem magnetic anisotropy, continued from the converged state, 3 runs (22 atoms, 32 k-points, spin-polarised): from 1.8 min to 6.2 min (256-point k-mesh for the non-self-consistent bands) on 4 vCPUs (Intel Xeon), summing to 14 min.", "Together these used 60 vCPU-minutes."]}}